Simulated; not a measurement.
{"formula": "Cs2KCrF6", "space_group": "Fm-3m", "property": "orbital make-up of the electronic states", "method": {"name": "r²SCAN+U (U = 1 eV on Cr), with Löwdin's projections of the states", "program": "our DFT code", "known_error": "In our tests on eleven compounds of Cr to Ni, VASP's U, which acts on other orbitals than our DFT code's, gave the d states 1 to 9 points more of the valence edge, in one made the lowest empty state another band's, and moved the d states' centre up by up to 0.4 eV and the anion's p down by up to 0.6 in the five where those were compared, while another choice of orbitals often changes a share by 10 to 60% of itself."}, "notes": ["Our DFT code projects the states on free atoms' orbitals, made orthogonal by Löwdin's method, and our own script averages over energy, so counts and shares are approximate.", "A shell's centre is the mean energy of the middle 80% of its filled states, over all its element's atoms, and its marks are the means around their 10% and 90% points. Its count includes its share of the bonds, so a formally empty shell has one too.", "What a shell has below the lowest energy that is counted, as in the 2s bands of N, O and F, is left out, so its count can be short.", "Energies are from the valence-band top, and states are counted down to −12 eV, or −17 for Cs 5p and K 3p. A shell may have gaps between its marks, so its centre is a mean and needn't be a level. Weight in a distant band can pull a mark far out, and the centre too.", "The U lowers the filled states of the shell that it acts on and raises the empty ones, so these figures depend on its size.", "The shares of the highest filled and the lowest empty state are means over any states that are degenerate with them. Those within 0.3 eV can differ, since a flatter band nearby can outweigh that state.", "The rest of the states lies in shells that aren't named, such as most elements' outer s, or in no orbital, as between the atoms. Most metals' empty p shells aren't projected on, so their neighbours' counts and shares take in part of that weight.", "The empty d shell of Cs isn't projected on, so the other atoms' shares take in part of that weight.", "These states are calculated without spin–orbit coupling, which would split Cs 5p.", "The remaining notes are on the crystal's structure and ground state.", "In our tests on five chlorides and bromides, the gap in r²SCAN with a U was up to 1.5 eV too narrow. We have tested no fluoride, whose gap may be several eV too narrow.", "r²SCAN+U can choose the wrong magnetic order, or give one to a crystal that really has none."], "caution": "The crystal's structure or ground state is in some doubt; see the notes after the results.", "values": {"filled_shells": {"Cs 5p": {"electrons_per_atom": 5.9, "centre_eV": -6.61, "lower_mark_eV": -6.9, "upper_mark_eV": -5.5}, "K 3p": {"electrons_per_atom": 6.0, "centre_eV": -11.64, "lower_mark_eV": -11.7, "upper_mark_eV": -11.6}, "Cr 3d": {"electrons_per_atom": 3.9, "centre_eV": -1.9, "lower_mark_eV": -4.4, "upper_mark_eV": 0.0}, "F 2p": {"electrons_per_atom": 5.7, "centre_eV": -3.25, "lower_mark_eV": -4.5, "upper_mark_eV": -2.4}}, "shares_within_0.3_eV_of_the_valence_band_top_percent": {"Cr 3d": 69, "F 2p": 27, "the rest": 4}, "shares_within_0.3_eV_of_the_conduction_band_bottom_percent": {"Cr 3d": 73, "F 2p": 19, "the rest": 7}, "shares_of_the_highest_filled_state_percent": {"Cr 3d": 69, "F 2p": 28, "the rest": 3}, "shares_of_the_lowest_empty_state_percent": {"Cr 3d": 74, "F 2p": 16, "the rest": 10}, "other_spins_edge_below_the_valence_band_top_eV": 2.27, "other_spins_edge_above_the_conduction_band_bottom_eV": 0.84, "top_and_bottom_have_opposite_spins": false}, "structure": {"cell": {"a": 8.994}, "sites": [["Cs", "8c", 0.25, 0.25, 0.25], ["K", "4a", 0, 0, 0], ["Cr", "4b", 0.5, 0.5, 0.5], ["F", "24e", 0.2861, 0, 0]], "relaxed_in": "r²SCAN+U (U = 1 eV on Cr)", "starting_structure": "a measured one from the Crystallography Open Database"}, "ground_state": {"method": "r²SCAN+U", "program": "our DFT code", "energy_above_hull_meV_per_atom": 0, "magnetic_order": "ferromagnetic", "kind_of_order_is_decided_in_this_method": false}, "notes_on_the_results": {"notes": ["The highest energy at which Cs 5p holds most of the states is −6.27 eV, and the next band begins 1.35 eV above that. The highest energy at which K 3p holds most of the states is −11.62 eV, and the next band begins 4.50 eV above that.", "The remaining notes are on the crystal's structure and ground state.", "The magnetic order is undecided, since the lowest states are too close to rank with confidence."]}, "run_times": {"this_property": ["Our DFT code, r²SCAN+U single point with density of states (10 atoms, 5×5×5 k-mesh, 11×11×11 k-mesh for the density of states, spin-polarised): 14 s on 16 vCPUs (AMD EPYC)."]}}